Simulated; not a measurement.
{"formula": "LaTa2Ni9", "space_group": "R-3m", "property": "electric field gradients and quadrupole couplings", "method": {"name": "r²SCAN", "program": "our DFT code", "known_error": "In our tests on 74 crystals, 83 quadrupole couplings of various elements lay typically 10% from the measured ones, and within 25% four times in five, though small ones can be far off."}, "notes": ["The gradients are for atoms at rest. Vzz is the tensor's principal value of largest size. A coupling is the size of eQVzz/h, for the isotope's tabulated quadrupole moment Q (Stone, IAEA, INDC(NDS)-0833, 2021). A site's number counts its element's sites in the structure's order.", "Spin–orbit coupling is left out, which can move the gradients at and beside Ta. In our tests it moved some heavy elements' by next to nothing, and Bi's in Bi₂Se₃ by over half."], "caution": "Some of these results are doubtful; see the notes after them.", "structure": {"cell": {"a": 4.817, "c": 23.521}, "sites": [["La", "3a", 0, 0, 0], ["Ta", "6c", 0, 0, 0.1439], ["Ni", "3b", 0, 0, 0.5], ["Ni", "6c", 0, 0, 0.3334], ["Ni", "18h", 0.1638, 0.8362, 0.2449]], "relaxed_in": "r²SCAN", "starting_structure": "a guess, made by putting other elements into a known structure and scaling its cell"}, "values": {"sites": {"La": {"Vzz_1e21_V_per_m2": -1.33, "asymmetry": 0.0, "Vzz_axis": "along c", "isotope": "139La", "quadrupole_coupling_size_MHz": 6.64, "highest_NQR_line_MHz": 1.42}, "Ta": {"Vzz_1e21_V_per_m2": 10.2, "asymmetry": 0.0, "isotope": "181Ta", "quadrupole_coupling_size_MHz": 783, "highest_NQR_line_MHz": 168}, "Ni1": {"Vzz_1e21_V_per_m2": -0.52, "asymmetry": 0.0, "isotope": "61Ni", "quadrupole_coupling_size_MHz": 2.06, "highest_NQR_line_MHz": 1.03}, "Ni2": {"Vzz_1e21_V_per_m2": -2.69, "asymmetry": 0.0, "isotope": "61Ni", "quadrupole_coupling_size_MHz": 10.5, "highest_NQR_line_MHz": 5.27}, "Ni3": {"Vzz_1e21_V_per_m2": -3.8, "asymmetry": 0.41, "isotope": "61Ni", "quadrupole_coupling_size_MHz": 14.9, "highest_NQR_line_MHz": 7.64}}}, "ground_state": {"method": "r²SCAN", "program": "our DFT code", "energy_above_hull_meV_per_atom": 104, "magnetic_order": "none"}, "notes_on_the_results": {"notes": ["The gradient at Ni1, Ni2 and Ni3 is less sure than the known error says. In our repeats of gradients over 0.3 × 10²¹ V/m² that passed our other checks, our DFT code's and VASP's sizes differed by over a quarter at 17 of 48 sites of Ni and 12 of 44 of Ir, against 4% of all others.", "At Ta, Ni1, Ni2 and Ni3, a coarser mesh of k-points may change the gradient by up to a quarter, or by 0.04 × 10²¹ V/m² where it is small."]}, "run_times": {"this_property": ["Our DFT code, r²SCAN single point with electric field gradients (12 atoms, 1,323 k-points): 19 s on 16 vCPUs (Intel Xeon).", "Our DFT code, r²SCAN single point with electric field gradients (12 atoms, 500 k-points): 22 s on 4 vCPUs (AMD EPYC).", "Together these used 6.5 vCPU-minutes."]}}